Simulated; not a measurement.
{"formula": "TlAgNpCl6", "space_group": "P-31c", "property": "orbital make-up of the electronic states", "method": {"name": "r²SCAN+U (U = 1 eV on Np), with Löwdin's projections of the states", "program": "dft", "known_error": "We haven't tested it with a U on an f shell, and without a U another choice of orbitals often changes a share by 10 to 60% of itself, and typically moves a centre by 0.1 eV, or by 0.3 for an early metal's d and 0.7 for a metal's p."}, "notes": ["The DFT code projects the states on free atoms' orbitals, made orthogonal by Löwdin's method, and our own script averages over energy, so counts and shares are approximate.", "A shell's centre is the mean energy of the middle 80% of its filled states, over all its element's atoms, and its marks are the means around their 10% and 90% points. Its count includes its share of the bonds, so a formally empty shell has one too.", "Energies are from the valence-band top, and states are counted down to −12 eV, or −17 for Tl 6s, Tl 6p, Np 6d and Cl 3p. A shell may have gaps between its marks, so its centre is a mean and needn't be a level. Weight in a distant band can pull a mark far out, and the centre too.", "The U lowers the filled states of the shell that it acts on and raises the empty ones, so these figures depend on its size.", "In reality the 5f states of Np are much changed by spin–orbit coupling and by correlation, which are left out, so their figures are only a rough guide.", "The shares of the highest filled and the lowest empty state are means over any states that are degenerate with them. Those within 0.3 eV can differ, since a flatter band nearby can outweigh that state.", "The rest of the states lies in shells that aren't named, such as most elements' outer s, or in no orbital, as between the atoms. Most metals' empty p shells aren't projected on, so their neighbours' counts and shares take in part of that weight.", "The d shell of Np is wide enough to take in part of the neighbours' states, so its weight in the filled states can be too high.", "These states are calculated without spin–orbit coupling, which would split Tl 6p.", "The remaining notes are on the crystal's structure and ground state.", "The ground state's moments on neptunium are the spins alone, without the orbital moments that spin–orbit coupling brings. The real moments on neptunium, and their order, may be quite different, or they may vanish.", "r²SCAN+U can choose the wrong magnetic order, or give one to a crystal that really has none."], "caution": "The crystal's structure or ground state is in some doubt; see the notes after the results.", "structure": {"cell": {"a": 6.888, "c": 14.214}, "sites": [["Tl", "2b", 0, 0, 0], ["Ag", "2c", "1/3", "2/3", 0.25], ["Np", "2d", "2/3", "1/3", 0.25], ["Cl", "12i", 0.015, 0.3662, 0.6423]], "relaxed_in": "r²SCAN+U (U = 1 eV on Np)", "starting_structure": "a calculated one from the Alexandria database"}, "values": {"filled_shells": {"Tl 6s": {"electrons_per_atom": 2.0, "centre_eV": -3.4, "lower_mark_eV": -4.7, "upper_mark_eV": -1.0}, "Tl 6p": {"electrons_per_atom": 0.6, "centre_eV": null, "lower_mark_eV": null, "upper_mark_eV": -1.4}, "Ag 4d": {"electrons_per_atom": 9.9, "centre_eV": -1.56, "lower_mark_eV": -3.2, "upper_mark_eV": -0.2}, "Np 6d": {"electrons_per_atom": 2.1, "centre_eV": null, "lower_mark_eV": null, "upper_mark_eV": -2.2}, "Np 5f": {"electrons_per_atom": 3.8, "centre_eV": -1.58, "lower_mark_eV": -2.6, "upper_mark_eV": -0.9}, "Cl 3p": {"electrons_per_atom": 5.4, "centre_eV": -2.49, "lower_mark_eV": -3.6, "upper_mark_eV": -1.1}}, "shares_within_0.3_eV_of_the_valence_band_top_percent": {"Ag 4d": 50, "Cl 3p": 44, "Np 5f": 3, "Tl 6s": 1, "Tl 6p": 1, "Np 6d": 1, "the rest": 1}, "shares_within_0.3_eV_of_the_conduction_band_bottom_percent": {"Np 5f": 84, "Cl 3p": 13, "Tl 6p": 1, "the rest": 2}, "shares_of_the_highest_filled_state_percent": {"Cl 3p": 47, "Ag 4d": 40, "Tl 6s": 6, "Np 5f": 5, "the rest": 1}, "shares_of_the_lowest_empty_state_percent": {"Np 5f": 86, "Cl 3p": 10, "Tl 6p": 2, "the rest": 2}, "other_spins_edge_below_the_valence_band_top_eV": 0.04, "other_spins_edge_above_the_conduction_band_bottom_eV": 0.69, "top_and_bottom_have_opposite_spins": false}, "ground_state": {"method": "r²SCAN+U", "program": "dft", "energy_above_hull_meV_per_atom": 10, "magnetic_order": "ferromagnetic", "kind_of_order_is_decided_in_this_method": false}, "notes_on_the_results": {"notes": ["Part of Tl 6p lies far down, among the s bands, which pull its lower mark down to −14.6 eV, and can pull its centre too, which comes out at −5.22 eV, so neither is given as a value.", "Part of Np 6d lies far down, among the s bands, which pull its lower mark down to −14.7 eV, and can pull its centre too, which comes out at −5.29 eV, so neither is given as a value.", "The remaining notes are on the crystal's structure and ground state.", "The magnetic order is undecided, since the lowest states are too close to rank with confidence.", "The electrons with a U may settle in several states, and this is the lowest that a search found in this cell."]}, "run_times": {"this_property": ["r²SCAN+U single point with density of states (18 atoms, 75 k-points, 400-point k-mesh for the density of states, spin-polarised): 2.0 min on 16 vCPUs (Intel Xeon)."]}}